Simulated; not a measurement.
{"formula": "Al2GeSe", "space_group": "I-42d", "property": "surface energy and band edges", "of": {"face": "(1 0 1)", "terminations": ["Al, with Se at 0.64 Å beneath it as cut", "Se, with Al at 0.73 Å beneath it as cut"]}, "method": {"name": "r²SCAN on a slab", "program": "dft"}, "notes": ["The cut breaks 8.1 Al–Se (2.55 Å) and 2.7 Al–Ge (2.43 Å) bonds per nm², for the two new faces together.", "The slab's two sides differ, so its energy and stress are their means, and any pair of numbers is in the order of the terminations.", "The slab is bare and stoichiometric. A learned potential (PET-OMat) chose its cut.", "The remaining notes are on the crystal's structure and ground state.", "The gap in r²SCAN is typically 20 to 30% too narrow, by our tests."], "caution": "Some of these results are doubtful; see the notes after them.", "values": {"mean_surface_energy_J_per_m2": null, "ionisation_energy_eV": null, "electron_affinity_eV": null}, "structure": {"cell": {"a": 5.723, "c": 11.576}, "sites": [["Al", "8d", 0.2317, 0.25, 0.125], ["Ge", "4a", 0, 0, 0], ["Se", "4b", 0, 0, 0.5]], "relaxed_in": "r²SCAN", "starting_structure": "a calculated one from the Alexandria database", "slab": {"atoms": 32, "thickness_A": 20.5, "surface_cell": {"a": 5.72, "b": 7.06, "gamma": 113.9}}}, "ground_state": {"method": "r²SCAN", "program": "dft", "energy_above_hull_meV_per_atom": 13, "magnetic_order": "none"}, "notes_on_the_results": {"notes": ["As cut, the slab has an electric field inside, from a polar cut or from charge that passes between its sides, and it wasn't relaxed. Another termination of this face needn't have one. Such a field tilts a slab's levels, and makes its energy depend on its thickness. So its figures are unreliable, and none is given as a value."], "on_the_method": {"known_error": "None applies, since it gives no value."}}, "run_times": {"this_property": ["The learned potential PET-OMat, first guess at the structure, which DFT may not use (8 atoms): 10 s on 4 vCPUs (AMD EPYC).", "The learned potential PET-OMat, screening and relaxations of candidate slabs, 3 runs (at most 128 atoms): from 77 s (1 face) to 5.5 min (13 faces) on 16 vCPUs (AMD EPYC), summing to 8.2 min.", "r²SCAN relaxation in a fixed cell, 11 runs (cell with vacuum): from 18 s (24 atoms, 9 k-points, 6 steps) to 2.6 min (64 atoms, 21 k-points, 6 steps) on 16 vCPUs (AMD EPYC), summing to 12 min.", "r²SCAN single point, 10 runs: from 12 s (8 atoms, 54 k-points) to 1.9 min (8 atoms, 1,040 k-points) on 4 vCPUs, summing to 6.8 min.", "r²SCAN single point, 18 runs: from 15 s (40 atoms, 9 k-points, cell with vacuum) to 3.9 min (64 atoms, 50 k-points, cell with vacuum) on 16 vCPUs (AMD EPYC), summing to 18 min.", "r²SCAN single point with band energies, 4 runs (cell with vacuum): from 42 s (40 atoms, 9 k-points, bands at 20 k-points) to 2.0 min (64 atoms, 15 k-points, bands at 18 k-points) on 16 vCPUs (AMD EPYC), summing to 4.9 min.", "r²SCAN single point with band energies (8 atoms, 75 k-points, bands at 1 k-point): 12 s on 4 vCPUs (Intel Xeon).", "HSE06 single point with band energies (8 atoms, 75 k-points, bands at 6 k-points): 26 s on 16 vCPUs (AMD EPYC).", "HSE06 single point, 5 runs (cell with vacuum): from 2.2 min (24 atoms, 4 k-points) to 72 min (48 atoms, 6 k-points) on 16 vCPUs (AMD EPYC), summing to 2.5 h.", "Together these used 52 vCPU-hours.", "These runs were for 6 cuts of its faces together."]}}